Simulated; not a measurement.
{"formula": "Na3Mg2H7", "space_group": "I4/mmm", "property": "electric field gradients and quadrupole couplings", "method": {"name": "r²SCAN", "program": "dft", "known_error": "In our tests on 74 crystals, 83 quadrupole couplings of various elements lay typically 10% from the measured ones, and within 25% four times in five, though small ones can be far off."}, "notes": ["The gradients are for atoms at rest. Vzz is the tensor's principal value of largest size. A coupling is the size of eQVzz/h, for the isotope's tabulated quadrupole moment Q (Stone, IAEA, INDC(NDS)-0833, 2021). A site's number counts its element's sites in the structure's order.", "Our tests had no ²H.", "The remaining notes are on the crystal's structure and ground state.", "The gap in r²SCAN is typically 20 to 30% too narrow, by our tests."], "structure": {"cell": {"a": 3.801, "c": 19.632}, "sites": [["Na", "2a", 0, 0, 0], ["Na", "4e", 0, 0, 0.1874], ["Mg", "4e", 0, 0, 0.4013], ["H", "2b", 0, 0, 0.5], ["H", "4e", 0, 0, 0.3016], ["H", "8g", 0, 0.5, 0.0972]], "relaxed_in": "r²SCAN", "starting_structure": "a calculated one, made by putting other elements into a structure from the Materials Project or the Crystallography Open Database and relaxing it with the learned potential PET-OMat"}, "values": {"sites": {"Na1": {"Vzz_1e21_V_per_m2": 0.071, "asymmetry": 0.0, "Vzz_axis": "along c", "isotope": "23Na", "quadrupole_coupling_size_MHz": 0.179, "highest_NQR_line_MHz": 0.089}, "Na2": {"Vzz_1e21_V_per_m2": -0.68, "asymmetry": 0.0, "Vzz_axis": "along c (towards a neighbouring H)", "isotope": "23Na", "quadrupole_coupling_size_MHz": 1.71, "highest_NQR_line_MHz": 0.856}, "Mg": {"Vzz_1e21_V_per_m2": 0.054, "asymmetry": 0.0, "isotope": "25Mg", "quadrupole_coupling_size_MHz": 0.258, "highest_NQR_line_MHz": 0.078}, "H1": {"Vzz_1e21_V_per_m2": 0.66, "asymmetry": 0.0, "isotope": "2H", "quadrupole_coupling_size_MHz": 0.045, "highest_NQR_line_MHz": 0.034}, "H2": {"Vzz_1e21_V_per_m2": 0.39, "asymmetry": 0.0, "isotope": "2H", "quadrupole_coupling_size_MHz": 0.027, "highest_NQR_line_MHz": 0.02}, "H3": {"Vzz_1e21_V_per_m2": 0.73, "asymmetry": 0.02, "isotope": "2H", "quadrupole_coupling_size_MHz": 0.05, "highest_NQR_line_MHz": 0.038}}}, "ground_state": {"method": "r²SCAN", "program": "dft", "energy_above_hull_meV_per_atom": 16, "magnetic_order": "none"}, "run_times": {"this_property": ["r²SCAN single point with electric field gradients (12 atoms, 256 k-points): 8 s on 4 vCPUs (Intel Xeon)."]}}